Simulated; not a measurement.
{"fragment": "Mo(CH2CHCH2)Cp(CO)", "formula": "MoC9H10O", "abbreviations": {"Cp": "cyclopentadienyl, C5H5"}, "face": "Mo(321)", "about": "Part of a network of reactions for the thermal atomic layer deposition of Mo on itself. The slab was cut from the crystal at rev-vdW-DF2's lattice (a = 3.149 Å), and is 8.2 Å thick, with its lowest 45% of atoms held. It has narrow (110) terraces, between close-packed steps. In rev-vdW-DF2's tests of this slab with Cl, CO and an adatom, a finer k-mesh than the energies' moved an energy of adsorption by up to 0.02 eV (0.9%), a wider cell (where the site was the same) by 0.010 eV (0.5%), and more held layers by 0.007 eV (0.4%), where the percentages are of those energies' mean size.", "method": "Plane-wave PAW DFT. rev-vdW-DF2 made the structures and vibrations, from starts that learned potentials proposed, and r²SCAN+rVV10, optB88-vdW and RPBE are single points on those structures. optB88-vdW is close kin to rev-vdW-DF2, so their agreement shows little, and RPBE has no dispersion, so it binds large fragments too weakly. A star marks what is adsorbed. Each fragment is alone in its cell on a clean face, where a film that grows is crowded and rough. Energies are electronic, with no zero-point energy unless they say so. The slab is Mo99, with its lowest 45 atoms held, in a cell of 1.67 nm² by 25 Å, with a dipole correction. Its k-mesh is 2×2 shifted for structures and 2×2 shifted for energies, which are extrapolated from a Gaussian smearing of 0.2 eV. Each energy had a search for lower electronic states. rev-vdW-DF2's also tested for a magnet, and the other methods have spin only where it found one. Free molecules and solids were relaxed in rev-vdW-DF2 too, in cells and meshes of their own, and each method has one cutoff for them and the slab. Atoms count as bonded within 1.22 times the sum of their covalent radii plus 0.1 Å, and hollows of different stacking aren't told apart. Wavenumbers are with the slab held still, so by the reduced mass the stretch of a bond to one of its atoms is too low, by up to about half where that atom is much the lighter.", "search": "The learned potential PET-MAD relaxed 112 starts, which were made by docking it at random sites. It then tried 96 changes to the lowest. Another learned potential relaxed 144 more starts. DFT relaxed 2 of the proposed structures.", "known_errors": ["Against 9 binding energies of H, O and small molecules on Ru, Rh and Ir, derived from measurements, the mean absolute error was 0.33 eV (29% of the mean size) in rev-vdW-DF2, 0.49 (43%) in r²SCAN+rVV10, 0.33 (29%) in optB88-vdW and 0.29 (25%) in RPBE. In rev-vdW-DF2, all of them were too strong. RPBE's error is mostly that of NH₃ and two alkanes, which it binds too weakly or not at all. In rev-vdW-DF2, 7 differences between them of over 0.2 eV (0.61 on average) were 25% off, and 100% had the right sign. So rev-vdW-DF2 missed our pass mark (0.2 eV and 25%, with differences under 50% off and 85% right in sign). Trends between faces are barely tested. No measured case had a halogen, a precursor or a large ligand, or was on Mo or a compound.", "In all 26 whole reactions that were checked against tabulated enthalpies (of metal halides, carbonyls and RuO₄), all four methods put the way from the gaseous precursor to the film too far uphill, by a mean 1.6 to 1.9 eV a molecule (47% to 57% of the mean size). Their spread doesn't show this error, and how it's shared among the steps is unknown.", "A random 75 early fragments were searched again, about three times as hard and from another seed. In rev-vdW-DF2 that found a state over 0.1 eV lower (3% of a mean formation energy) in 6 of them, by at most 0.8 eV. The larger ones among them had had about 50 to 65 starts on PET-MAD, where later ones have 112."], "first_starts_that_became_something_else_on_PET-MAD": {"Mo(CH2CHCH2)(Cp)* + CO*": 5, "MoH(cyclo[CCHCHCHCH])(CH2CHCH2)(CO)*": 4, "Mo(CH2CCH2)Cp(CO)* + H*": 3, "Mo(CH2CHCH)Cp(CO)* + H*": 3, "others": 13}, "formation_energy_eV": {"reaction": "Mo(solid) + 9 CH4(g) + H2O(g) → Mo(CH2CHCH2)Cp(CO)* + 14 H2(g)", "rev-vdW-DF2": 5.59, "r²SCAN+rVV10": 6.2, "optB88-vdW": 5.78, "RPBE": 9.21, "range": "3.62 eV, 54% of their mean size (0.61 eV without RPBE)", "signs": "agree"}, "in_rev-vdW-DF2": {"bonded": "Mo to 6 Mo; C to 1 Mo (×5); C to 2 Mo (×2); C to 3 Mo; C to 4 Mo; O to 3 Mo", "bonds_to_the_slab_Å": {"Mo1–Mo(s)": [2.57, 2.57, 2.66, 2.99, 3.04, 3.05], "C2–Mo(s)": [2.17], "C5–Mo(s)": [2.32, 2.37], "C7–Mo(s)": [2.32], "C10–Mo(s)": [2.52, 2.54], "C12–Mo(s)": [2.29], "C14–Mo(s)": [2.27], "C16–Mo(s)": [2.54, 2.57, 2.62], "C18–Mo(s)": [2.16], "C20–Mo(s)": [2.19, 2.33, 2.38, 2.38], "O21–Mo(s)": [2.15, 2.33, 2.48]}, "own_bonds_Å": {"C2–C5": 1.48, "Mo1–C7": 2.37, "C5–C7": 1.51, "C10–C12": 1.45, "Mo1–C14": 2.44, "C12–C14": 1.48, "Mo1–H15": 2.14, "C14–C16": 1.5, "C10–C18": 1.46, "C16–C18": 1.47, "Mo1–C20": 2.08, "C20–O21": 1.41}, "bader_charge_e": -2.8, "bader_charges_e": {"Mo1": 0.62, "C2": -0.29, "C5": -0.29, "C7": -0.38, "C10": -0.21, "C12": -0.19, "C14": -0.3, "C16": -0.27, "C18": -0.22, "C20": -0.44, "O21": -1.07}, "work_function_eV": {"clean": 4.46, "with_it": 3.94}, "d_band_centre_of_the_bonded_atoms_when_clean_eV": -0.18, "largest_move_of_a_slab_atom_Å": 0.23, "wavenumbers_cm-1": "99 107 134 138 149 164 170 185 187 202 222 241 289 324 346 361 363 408 435 466 476 502 521 564 598 608 666 722 741 757 802 834 835 841 859 870 884 954 959 974 982 1004 1028 1094 1133 1174 1178 1231 1282 1294 1308 1361 1381 2682 2896 2899 2971 2985 2991 3060 3063 3071 3094", "poses_and_their_eV_above_it_on_the_structures_mesh": [["Mo to 6 Mo; C to 1 Mo (×5); C to 2 Mo (×2); C to 3 Mo; C to 4 Mo; O to 3 Mo", 0.0], ["Mo to 6 Mo; C to 1 Mo (×3); C to 2 Mo (×2); C to 3 Mo (×2); H to 1 Mo (×2); O to 1 Mo", 0.24]], "structure_Å": "Mo1 0.00 0.00 0.85; C2 4.48 -0.02 2.27; H3 5.32 -0.49 2.78; H4 4.26 0.99 2.64; C5 3.30 -0.89 2.05; H6 3.44 -1.92 2.39; C7 1.91 -0.34 2.22; H8 2.00 0.75 2.39; H9 1.38 -0.82 3.07; C10 -0.91 4.47 2.20; H11 -1.52 5.22 2.71; C12 -1.30 3.09 2.05; H13 -2.12 2.64 2.62; C14 -0.11 2.30 1.67; H15 0.13 1.47 2.40; C16 0.99 3.31 1.50; H17 2.05 3.00 1.63; C18 0.54 4.59 2.07; H19 1.16 5.23 2.69; C20 -1.76 -0.99 0.34; O21 -2.16 -2.22 0.91; Mo(s) -0.44 -0.74 -1.57; Mo(s) 1.92 0.61 -1.43; Mo(s) -2.54 0.81 -0.64; Mo(s) -0.14 2.23 -0.60; Mo(s) -0.31 -2.85 0.01; Mo(s) 2.05 -1.41 0.17; Mo(s) 4.48 -0.21 0.11; Mo(s) -2.16 3.89 0.10; Mo(s) 0.18 5.22 0.04; Mo(s) 2.26 3.63 -0.72; Mo(s) -2.85 -2.09 -1.47; Mo(s) -2.73 -4.29 0.02"}, "notes_on_the_results": {"doubts": ["It has a ring that lies on the slab, and holds its Mo by only one carbon, so it's well on the way to splitting."]}, "run_times": ["a search for a fragment's poses with the learned potential PET-MAD (120 atoms): 1,221 s on 16 vCPUs (AMD EPYC).", "relaxations with a learned potential, and not DFT (120 atoms): 19 s on one shared H100.", "rev-vdW-DF2 relaxation of a slab, 3 runs (99 to 120 atoms): 82 to 376 s each on 16 vCPUs (AMD EPYC, Intel Xeon).", "rev-vdW-DF2 single point on a slab, with a search for lower electronic states, 3 runs (99 to 120 atoms): 57 to 800 s each on 16 vCPUs (AMD EPYC).", "r²SCAN+rVV10 single point on a slab, with a search for lower electronic states, 2 runs (99 to 120 atoms): 197 to 311 s each on 16 vCPUs (AMD EPYC).", "optB88-vdW single point on a slab, with a search for lower electronic states, 2 runs (99 to 120 atoms): 90 to 93 s each on 16 vCPUs (AMD EPYC).", "RPBE single point on a slab, with a search for lower electronic states, 2 runs (99 to 120 atoms): 51 to 67 s each on 16 vCPUs (AMD EPYC).", "rev-vdW-DF2 force constants of an adsorbate by finite differences in the DFT code, 4 runs (120 atoms): 1,210 to 4,084 s each on 16 vCPUs (AMD EPYC, Intel Xeon)."]}